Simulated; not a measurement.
{"material": "amorphous SiO₂/largely crystalline HfO₂ with an oxide layer of 75% Ga and 25% Ti", "family": "dipole layers between amorphous silica and largely crystalline hafnia", "design": {"dopant": "Ga", "codopant": "Ti", "share": 25}, "added_cations_1e14_per_cm2": {"Ga": 5.44, "Ti": 1.81}, "method": "Learned potentials made this structure. NEP89 quenched the two films, and PET-MAD relaxed them, and then, with every mass set to 25 u, melted the middle of the stack at 5000 K, held it at 3200 K for 4.5 ps, cooled it to 1400 K in 9 ps and then to 100 K, and relaxed it. r²SCAN at 500 eV (PAW, Γ point, dipole correction) then relaxed it for up to 12 steps, towards 0.12 eV/Å. Atoms tagged 0 stayed where the potentials put them, and those tagged 2 moved as one body. The undoped stacks' and crystalline oxides' values were calculated beforehand in the DFT code, with the same PAW files. A threshold shift is the vacuum step of a blank, which is the same stack with a layer of HfO₂, less this stack's.", "check_against_measurements": "This method missed its check: for six elements, differences between mean shifts were 0.32 V off, where 0.25 was allowed and predicting no change gives 0.44. That supports a large change's direction, and not its size. The other quantities are unchecked. No measured shift was compared for Ga. Measured with Ti alone, in other stacks: about +0.25 V for 1 nm of its oxide (Maeng et al., Applied Physics Letters 96, 082905, 2010).", "limits": "There is no silicon channel, gate metal or fixed charge, and the layer was put at the interface by hand. The potentials have no explicit long-range electrostatics. PET-MAD's energies favour large dipoles more than r²SCAN's do, so it probably exaggerates differences between layers. The slab's free faces can set its gap. The melt's height is fixed by an assumed volume for each oxide, which the added thickness mostly repeats.", "note": "This is one small glass. Its step scatters from glass to glass by 0.6 to 1.2 V, depending on the layer, so only the mean of many is a prediction. A state's shares are as the DFT code divides it among the atoms, and another division would give other shares.", "zero_of_the_shifts": "The blank only adds HfO₂ to HfO₂, which should shift nothing, yet its vacuum step lies 0.26 ± 0.05 V from that of the stack with no layer, for an unknown cause. So the zero of these shifts is unsure by about that much, and those from the blank were mostly more negative than the measured ones.", "threshold_shift_of_all_cells_V": {"mean": 0.077, "standard_error": 0.066, "cells": 128, "mean_from_the_stack_with_no_layer": 0.342}, "r2SCAN": {"vacuum_step_hafnia_less_silica_eV": -0.508, "slab_gap_eV": 3.229, "highest_filled_state_shares": {"O": 0.96, "Si": 0.0, "Hf": 0.04, "Ga": 0.0, "Ti": 0.0}, "lowest_empty_state_shares": {"O": 0.36, "Si": 0.01, "Hf": 0.1, "Ga": 0.09, "Ti": 0.43}, "threshold_shift_V": -1.491, "largest_force_left_eV_per_angstrom": 0.072, "dopants": {"Ga": {"effective_coordination_number": 3.9, "oxygen_bond_angstrom": 1.851, "share_of_its_oxygens_on_Si": 0.32, "share_of_its_oxygens_on_Hf": 0.63}, "Ti": {"effective_coordination_number": 3.87, "oxygen_bond_angstrom": 1.816, "share_of_its_oxygens_on_Si": 0.12, "share_of_its_oxygens_on_Hf": 0.88}}, "Si_O_Si_bridges": 43, "oxygens_on_one_Si": 10, "O_O_bonds": 0}, "HSE06_on_that_structure": {"vacuum_step_hafnia_less_silica_eV": -0.534, "slab_gap_eV": 4.356}, "structure_from_the_learned_potentials": {"cell_angstrom": [10.5, 10.5, 29.0], "elements": "O O O O Si O O Si O O O Si O O Si O O Si O O O O O O O O O O Si O Si O Si O O Si O Si O O O O Si O Si O O Si O O Si Si Si O O Si O O O O O Si Si O Si Si O Si Si Si O O O O O O O O O O O Hf Hf O Hf Hf O O O O O O O O O O O O O Hf O Hf O Hf O O O Hf O O O O Hf O O O O O Hf O Hf O Hf Hf Hf Hf Hf Hf Hf Hf O O O Hf Hf O O Hf O O O Hf O Hf O Ga O O O O O Ti Ti Ga O O O O Ga Ga Ga O O Ga O", "tags": "101111010100111100110011010010011000100010010101010101110000000101001001112111112221212111222121222222121211122211112212112111112122122222221112111111111111111111111", "positions_angstrom": [[1.447, 2.023, 9.982], [8.316, 8.392, 5.619], [4.937, 4.497, 12.338], [2.312, 0.598, 12.076], [2.654, 1.915, 11.044], [8.491, 4.734, 12.812], [6.318, 6.711, 5.44], [3.88, 3.46, 12.982], [1.421, 1.264, 5.694], [9.011, 0.878, 10.642], [6.534, 1.057, 6.119], [5.37, 5.598, 6.132], [4.244, 9.444, 10.435], [4.427, 5.173, 9.79], [7.765, 10.396, 10.986], [10.353, 2.658, 12.006], [9.181, 1.003, 5.76], [1.27, 0.757, 8.991], [8.826, 1.95, 14.106], [7.55, 2.601, 11.68], [0.269, 9.429, 5.895], [5.67, 9.144, 5.927], [8.242, 7.25, 12.712], [3.164, 7.389, 9.312], [2.613, 5.385, 7.735], [6.713, 5.837, 11.06], [7.86, 4.992, 8.296], [8.038, 2.604, 7.477], [5.137, 5.631, 11.182], [3.978, 0.631, 5.895], [2.709, 4.539, 6.351], [9.19, 5.987, 10.442], [3.487, 8.066, 10.758], [3.137, 3.019, 6.648], [5.168, 0.045, 8.192], [8.206, 8.943, 8.519], [1.096, 9.989, 9.985], [0.126, 0.5, 6.278], [1.202, 4.577, 5.758], [2.591, 0.856, 8.064], [2.669, 3.284, 11.902], [9.595, 8.329, 7.94], [6.825, 8.054, 6.201], [4.394, 7.026, 11.614], [2.78, 1.459, 6.563], [4.019, 1.534, 10.256], [8.992, 4.563, 5.957], [8.189, 5.919, 11.752], [10.44, 6.802, 5.966], [4.358, 1.933, 13.205], [10.389, 5.257, 6.439], [1.303, 9.814, 11.594], [3.793, 6.082, 8.576], [8.086, 9.022, 10.141], [9.325, 3.468, 9.798], [7.661, 7.054, 14.239], [3.939, 5.173, 5.463], [8.042, 10.459, 7.953], [7.034, 8.044, 7.83], [0.086, 0.824, 7.89], [4.993, 6.322, 7.532], [9.786, 8.22, 6.325], [7.77, 4.099, 6.947], [6.335, 0.426, 10.51], [9.235, 4.966, 9.166], [4.921, 0.253, 9.781], [6.305, 4.276, 6.288], [5.329, 0.082, 6.569], [9.048, 2.491, 11.045], [7.97, 1.132, 6.842], [10.423, 5.112, 8.074], [0.096, 9.853, 12.628], [4.638, 3.531, 19.956], [7.065, 4.035, 19.385], [5.817, 7.095, 23.506], [9.686, 1.474, 17.67], [7.09, 1.899, 17.746], [1.817, 0.051, 19.016], [9.907, 0.082, 19.955], [3.675, 1.862, 15.749], [8.579, 1.844, 21.744], [1.859, 8.841, 23.132], [4.446, 0.092, 22.033], [4.878, 0.029, 19.932], [9.693, 3.594, 22.033], [5.408, 5.362, 19.366], [5.857, 5.338, 21.55], [7.406, 8.491, 14.927], [9.614, 10.114, 15.332], [6.802, 0.654, 15.563], [8.258, 7.09, 23.558], [3.007, 0.091, 23.557], [3.33, 5.342, 21.744], [1.418, 1.823, 14.515], [0.566, 7.094, 23.504], [3.957, 6.919, 15.996], [5.817, 3.591, 23.508], [0.609, 8.84, 21.547], [3.007, 3.591, 23.56], [1.858, 5.341, 23.132], [8.258, 0.091, 23.556], [7.111, 8.84, 23.133], [9.524, 5.36, 17.564], [1.859, 1.839, 23.132], [6.994, 6.69, 19.054], [0.607, 5.342, 21.546], [9.778, 7.13, 19.885], [8.705, 5.354, 19.33], [1.703, 5.156, 16.587], [3.33, 1.843, 21.744], [8.581, 8.841, 21.743], [8.578, 5.342, 21.742], [5.05, 5.201, 15.211], [4.653, 7.188, 19.969], [9.788, 3.578, 19.863], [4.464, 9.207, 17.708], [8.258, 3.593, 23.56], [5.857, 1.833, 21.55], [0.565, 8.952, 16.175], [0.607, 1.833, 21.548], [1.984, 3.19, 16.08], [5.365, 4.287, 16.925], [7.11, 1.84, 23.134], [5.908, 8.698, 19.386], [3.105, 0.706, 14.234], [0.306, 1.858, 19.21], [0.35, 8.873, 19.397], [5.69, 2.261, 16.353], [4.444, 3.593, 22.036], [6.001, 2.167, 19.472], [3.007, 7.091, 23.558], [5.858, 8.839, 21.55], [6.197, 6.349, 14.173], [9.696, 0.092, 22.031], [7.11, 5.341, 23.134], [3.33, 8.842, 21.743], [0.567, 3.593, 23.502], [4.445, 7.093, 22.033], [5.817, 0.093, 23.506], [0.566, 0.092, 23.504], [1.595, 7.961, 17.905], [8.327, 0.223, 17.106], [8.583, 6.106, 15.168], [9.695, 7.092, 22.031], [1.621, 2.588, 17.842], [6.509, 9.899, 14.25], [9.792, 9.192, 17.691], [6.245, 3.476, 14.659], [7.287, 9.747, 18.494], [0.462, 7.204, 15.432], [3.434, 4.197, 14.399], [2.634, 6.47, 17.374], [10.154, 5.61, 15.916], [10.453, 2.783, 13.768], [2.197, 8.455, 11.693], [2.395, 9.663, 15.543], [0.208, 3.974, 15.104], [4.678, 9.696, 14.422], [4.039, 8.787, 15.962], [3.568, 0.209, 18.57], [7.533, 3.244, 13.368], [3.553, 5.56, 18.47], [7.662, 10.2, 12.677], [9.28, 0.162, 13.624], [4.594, 1.687, 18.046]]}, "structure_after_r2SCAN": {"cell_angstrom": [10.5, 10.5, 29.0], "elements": "O O O O Si O O Si O O O Si O O Si O O Si O O O O O O O O O O Si O Si O Si O O Si O Si O O O O Si O Si O O Si O O Si Si Si O O Si O O O O O Si Si O Si Si O Si Si Si O O O O O O O O O O O Hf Hf O Hf Hf O O O O O O O O O O O O O Hf O Hf O Hf O O O Hf O O O O Hf O O O O O Hf O Hf O Hf Hf Hf Hf Hf Hf Hf Hf O O O Hf Hf O O Hf O O O Hf O Hf O Ga O O O O O Ti Ti Ga O O O O Ga Ga Ga O O Ga O", "tags": "101111010100111100110011010010011000100010010101010101110000000101001001112111112221212111222121222222121211122211112212112111112122122222221112111111111111111111111", "positions_angstrom": [[1.501, 2.035, 9.963], [8.316, 8.392, 5.619], [5.134, 4.535, 12.239], [2.444, 0.631, 12.023], [2.741, 1.95, 10.994], [8.592, 4.805, 12.68], [6.318, 6.711, 5.44], [4.081, 3.506, 12.887], [1.421, 1.264, 5.694], [9.12, 0.895, 10.548], [6.534, 1.057, 6.119], [5.37, 5.598, 6.132], [4.347, 9.463, 10.443], [4.476, 5.186, 9.766], [7.859, 10.449, 10.945], [10.473, 2.634, 11.969], [9.181, 1.003, 5.76], [1.27, 0.757, 8.991], [9.026, 2.058, 14.095], [7.684, 2.564, 11.68], [0.269, 9.429, 5.895], [5.67, 9.144, 5.927], [8.407, 7.34, 12.622], [3.208, 7.409, 9.309], [2.613, 5.385, 7.735], [6.813, 5.97, 10.958], [7.86, 4.992, 8.296], [8.038, 2.604, 7.477], [5.252, 5.686, 11.106], [3.978, 0.631, 5.895], [2.709, 4.539, 6.351], [9.274, 6.051, 10.367], [3.575, 8.09, 10.744], [3.137, 3.019, 6.648], [5.168, 0.045, 8.192], [8.206, 8.943, 8.519], [1.168, 9.986, 9.976], [0.126, 0.5, 6.278], [1.202, 4.577, 5.758], [2.591, 0.856, 8.064], [2.822, 3.318, 11.852], [9.595, 8.329, 7.94], [6.825, 8.054, 6.201], [4.491, 7.049, 11.581], [2.78, 1.459, 6.563], [4.097, 1.573, 10.193], [8.992, 4.563, 5.957], [8.282, 6.02, 11.673], [10.44, 6.802, 5.966], [4.586, 1.99, 13.082], [10.389, 5.257, 6.439], [1.429, 9.842, 11.578], [3.793, 6.082, 8.576], [8.118, 9.041, 10.134], [9.373, 3.484, 9.787], [7.89, 7.148, 14.171], [3.939, 5.173, 5.463], [8.042, 10.459, 7.953], [7.034, 8.044, 7.83], [0.086, 0.824, 7.89], [4.993, 6.322, 7.532], [9.786, 8.22, 6.325], [7.77, 4.099, 6.947], [6.425, 0.479, 10.472], [9.235, 4.966, 9.166], [4.997, 0.28, 9.779], [6.305, 4.276, 6.288], [5.329, 0.082, 6.569], [9.163, 2.484, 11.019], [7.97, 1.132, 6.842], [10.423, 5.112, 8.074], [0.214, 9.899, 12.586], [5.08, 3.759, 19.788], [7.496, 4.258, 19.217], [6.288, 7.328, 23.34], [10.103, 1.714, 17.513], [7.488, 2.153, 17.553], [2.226, 0.228, 18.861], [10.332, 0.319, 19.798], [3.96, 1.95, 15.651], [9.051, 2.076, 21.578], [2.331, 9.073, 22.966], [4.917, 0.324, 21.867], [5.291, 0.228, 19.78], [10.164, 3.826, 21.867], [5.822, 5.577, 19.163], [6.329, 5.571, 21.384], [7.68, 8.587, 14.866], [9.869, 10.255, 15.236], [7.052, 0.762, 15.474], [8.73, 7.322, 23.392], [3.478, 0.324, 23.391], [3.802, 5.574, 21.578], [1.663, 1.886, 14.442], [1.037, 7.326, 23.338], [4.22, 7.048, 15.892], [6.288, 3.824, 23.342], [1.08, 9.072, 21.381], [3.479, 3.824, 23.394], [2.33, 5.574, 22.966], [8.73, 0.323, 23.39], [7.583, 9.073, 22.967], [9.959, 5.598, 17.429], [2.331, 2.072, 22.966], [7.417, 6.907, 18.863], [1.079, 5.574, 21.38], [10.208, 7.353, 19.73], [9.125, 5.589, 19.198], [2.046, 5.278, 16.403], [3.801, 2.075, 21.578], [9.053, 9.073, 21.577], [9.05, 5.575, 21.576], [5.26, 5.32, 15.126], [5.088, 7.399, 19.793], [10.223, 3.814, 19.7], [4.85, 9.404, 17.557], [8.729, 3.825, 23.394], [6.329, 2.066, 21.384], [0.837, 9.066, 16.033], [1.078, 2.065, 21.382], [2.276, 3.308, 15.943], [5.684, 4.479, 16.837], [7.581, 2.072, 22.968], [6.331, 8.91, 19.235], [3.368, 0.793, 14.165], [0.723, 2.089, 19.072], [0.77, 9.108, 19.248], [6.007, 2.395, 16.239], [4.916, 3.825, 21.87], [6.436, 2.403, 19.319], [3.479, 7.324, 23.392], [6.329, 9.072, 21.384], [6.419, 6.463, 14.108], [10.167, 0.325, 21.865], [7.582, 5.574, 22.968], [3.801, 9.074, 21.577], [1.038, 3.826, 23.336], [4.916, 7.326, 21.867], [6.289, 0.325, 23.34], [1.038, 0.324, 23.338], [1.922, 8.137, 17.719], [8.72, 0.467, 16.981], [8.835, 6.181, 15.049], [10.167, 7.325, 21.865], [2.064, 2.792, 17.754], [6.736, 9.977, 14.212], [10.155, 9.419, 17.577], [6.43, 3.597, 14.554], [7.679, 10.018, 18.372], [0.732, 7.338, 15.24], [3.659, 4.26, 14.3], [2.911, 6.591, 17.268], [10.461, 5.745, 15.742], [10.682, 2.826, 13.724], [2.305, 8.48, 11.692], [2.661, 9.761, 15.438], [0.497, 4.09, 14.964], [4.92, 9.78, 14.314], [4.307, 8.906, 15.88], [3.975, 0.401, 18.435], [7.726, 3.316, 13.315], [3.884, 5.758, 18.372], [7.826, 10.287, 12.623], [9.439, 0.273, 13.551], [4.987, 1.889, 17.938]]}, "run_times": ["melt and quench of 2 cells with the learned potential PET-MAD, 64 runs (165 atoms): 2,139 to 5,651 s each on 4 vCPUs (AMD EPYC, Intel Xeon).", "r²SCAN relaxation, 128 runs (165 atoms): 107 to 778 s each on 16 vCPUs (AMD EPYC, Intel Xeon).", "HSE06 single point, 4 runs (165 atoms): 545 to 797 s each on 16 vCPUs (AMD EPYC)."]}